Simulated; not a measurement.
{"formula": "Ba4Sr5", "space_group": "I4/mmm", "property": "relaxed structure and formation energy", "method": {"name": "r²SCAN", "program": "dft", "known_error": "On alloys and other crystals with few anions or none in our tests, it missed measured formation enthalpies by 0.05 eV per atom and volumes by 1.5% on average. Its competing phases and elements may have used any of our builds. Put on one zero, their energies agreed within 0.13 meV per atom in nine of ten, but about one magnetic run in fifty ended in another state."}, "notes": ["A learned potential took the relaxation's first steps, and DFT finished it. No distortion of lower symmetry was looked for, except any that an order of spins or orbitals brings, so the crystal may be unstable against one.", "The hull is built from a list of measured and predicted phases of these elements, in the same method. Most of those were relaxed by a learned potential and then loosely by DFT, which in a few left the potential's cell as it was.", "The states at the Fermi level are averaged over about 0.1 eV.", "A label such as Sr1 counts that element's sites, in the structure's order.", "The formation energy is relative to bcc Ba and fcc Sr (ferromagnetic in r²SCAN, unlike the real metal; the moments lower that metal by about 8 meV per Sr atom).", "Our list of phases has no other structure of this formula, so none was compared."], "caution": "Some of these results are doubtful; see the notes after them.", "structure": {"cell": {"a": 13.372, "c": 6.227}, "sites": [["Ba", "8i", 0.3285, 0, 0], ["Sr", "2a", 0, 0, 0], ["Sr", "8h", 0.3361, 0.3361, 0]], "relaxed_in": "r²SCAN", "before_relaxation": {"source": "a calculated one from the Alexandria database", "space_group": "I4/mmm", "cell": {"a": 12.957, "c": 6.305}, "sites": [["Ba", "8i", 0.3285, 0, 0], ["Sr", "2a", 0, 0, 0], ["Sr", "8h", 0.3353, 0.3353, 0]]}}, "values": {"formation_energy_eV_per_atom": 0.005, "energy_above_hull_meV_per_atom": 19, "cohesive_energy_eV_per_atom": 1.9, "band_gap_eV": 0.0, "states_at_fermi_level_per_eV_per_atom": 1.1, "unenhanced_sommerfeld_coefficient_mJ_per_K2_per_mol_of_atoms": 2.6, "density_g_per_cm3": 2.95, "volume_Å3_per_atom": 61.86, "magnetic_order": "antiferromagnetic", "kind_of_order_is_decided_in_this_method": true, "net_moment_μB_per_formula_unit": 0.0, "dimensions_of_bonding": 3, "is_polar": false, "nearest_neighbours_Å": {"Sr–Sr": 4.38, "Ba–Sr": 4.39}, "neighbours": {"Ba": "7 Sr (1 at 4.39, 4 at 4.40 and 2 at 4.50 Å) and 5 Ba (4 at 4.50 and 1 at 4.59 Å) [cuboctahedron]", "Sr1": "4 Ba at 4.39 Å and 8 Sr at 4.39 Å [cuboctahedron]", "Sr2": "6 Sr (2 at 4.38, 2 at 4.39 and 2 at 4.51 Å) and 6 Ba (4 at 4.40 and 2 at 4.50 Å) [cuboctahedron]"}, "lowest_mixture_of_other_formulas": [{"formula": "BaSr17", "space_group": "C2/m", "share_of_atoms": 0.52, "formation_energy_eV_per_atom": -0.006, "structure_is_by_analogy": true}, {"formula": "Ba13Sr2", "space_group": "P-1", "share_of_atoms": 0.479, "formation_energy_eV_per_atom": -0.022, "structure_is_from": "Alexandria"}], "energy_above_that_mixture_meV_per_atom": 19}, "notes_on_the_results": {"notes": ["The relaxed crystal is itself among the listed phases, one from Alexandria.", "Only some starts reach its moments, and DFT often gives such a metal moments that the real one lacks, so this one's may not be real.", "In its magnetic order, a distortion strains the crystal by up to 0.4% and shifts atoms by up to 0.01 Å, which is averaged out in the structure that is given."]}, "run_times": {"relaxation_and_ground_state": ["The learned potential PET-MAD, first guess at the structure, which DFT may not use (9 atoms): 17 s on 4 vCPUs (Intel Xeon).", "r²SCAN single point, 12 runs (9 atoms): from 10 s (81 k-points, light settings) to 3.1 min (81 k-points, spin-polarised, light settings) on 4 vCPUs (AMD EPYC), summing to 11 min.", "r²SCAN single point, 10 runs (18 atoms, 48 k-points, spin-polarised, light settings): 18 s to 1.9 min each on 16 vCPUs (AMD EPYC), summing to 6.8 min.", "r²SCAN relaxation, 9 runs: from 8 s (9 atoms, 160 k-points, 5 steps) to 2.2 min (18 atoms, 100 k-points, spin-polarised, 5 steps) on 16 vCPUs (AMD EPYC), summing to 8.6 min.", "r²SCAN single point with band energies (18 atoms, 100 k-points, bands at 91 k-points, spin-polarised): 2.3 min on 16 vCPUs (AMD EPYC).", "Together these used 5.5 vCPU-hours."]}}